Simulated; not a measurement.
{"formula": "BaPd5Bi3", "space_group": "Cmcm", "property": "orbital make-up of the electronic states", "method": {"name": "r²SCAN, with Löwdin's projections of the states", "program": "our DFT code", "known_error": "In our tests on 61 crystals, our DFT code and VASP agreed within 0.05 eV on a centre and 1 point on a share nine times in ten, but another choice of orbitals often changes a share by 10 to 60% of itself, and typically moves a centre by 0.1 eV, or by 0.3 for an early metal's d and 0.7 for a metal's p."}, "notes": ["Our DFT code projects the states on free atoms' orbitals, made orthogonal by Löwdin's method, and our own script averages over energy, so counts and shares are approximate.", "A shell's centre is the mean energy of the middle 80% of its filled states, over all its element's atoms, and its marks are the means around their 10% and 90% points. Its count includes its share of the bonds, so a formally empty shell has one too.", "Energies are from the Fermi level, and states are counted down to −12 eV, or −17 for Ba 5p, Bi 6s and Bi 6p. A shell may have gaps between its marks, so its centre is a mean and needn't be a level. Weight in a distant band can pull a mark far out, and the centre too.", "Densities of states are of both spins, and are converged to about 5%, except beside narrow peaks and in dips. Those at the Fermi level are averaged over about 0.1 eV, so beside a steep edge they take in its tail.", "The rest of the states lies in shells that aren't named, such as most elements' outer s, or in no orbital, as between the atoms. Most metals' empty p shells aren't projected on, so their neighbours' counts and shares take in part of that weight.", "The empty d shell of Ba is projected on for the shares, and not for the counts.", "The d shell of Ba is wide enough to take in part of the neighbours' states, so its weight at the Fermi level can be too high.", "These states are calculated without spin–orbit coupling, which would split Ba 5p and Bi 6p."], "structure": {"cell": {"a": 4.377, "b": 14.183, "c": 13.575}, "sites": [["Ba", "4c", 0, 0.1726, 0.25], ["Pd", "4a", 0, 0, 0], ["Pd", "8f", 0, 0.1877, 0.5684], ["Pd", "8f", 0, 0.4567, 0.1446], ["Bi", "4c", 0, 0.8956, 0.25], ["Bi", "8f", 0, 0.3753, 0.5407]], "relaxed_in": "r²SCAN", "starting_structure": "a calculated one from the Alexandria database"}, "values": {"filled_shells": {"Ba 5p": {"electrons_per_atom": 6.0, "centre_eV": -14.29, "lower_mark_eV": -14.5, "upper_mark_eV": -14.0}, "Pd 4d": {"electrons_per_atom": 9.4, "centre_eV": -2.88, "lower_mark_eV": -4.5, "upper_mark_eV": -1.5}, "Bi 6s": {"electrons_per_atom": 1.7, "centre_eV": -11.48, "lower_mark_eV": -12.1, "upper_mark_eV": -6.0}, "Bi 6p": {"electrons_per_atom": 3.5, "centre_eV": -3.38, "lower_mark_eV": -5.4, "upper_mark_eV": -0.6}}, "states_at_the_fermi_level_per_eV_per_atom": 0.43, "mean_states_per_eV_per_atom_in_ranges_from_the_fermi_level": {"−1.5 to 0 eV": 0.58, "−0.3 to 0 eV": 0.4, "0 to 0.3 eV": 0.41, "0 to 1.5 eV": 0.42}, "shares_at_the_fermi_level_percent": {"Bi 6p": 39, "Pd 4d": 38, "Ba 5d": 10, "Bi 6s": 3, "the rest": 9}, "states_at_the_fermi_level_per_eV_per_atom_of_its_element": {"Ba 5d": 0.41, "Pd 4d": 0.3, "Bi 6s": 0.042, "Bi 6p": 0.51}}, "ground_state": {"method": "r²SCAN", "program": "our DFT code", "energy_above_hull_meV_per_atom": 31, "magnetic_order": "none"}, "notes_on_the_results": {"notes": ["Within 1.5 eV of the Fermi level the density of states, per eV and atom and averaged over about 0.1 eV, is highest (1.00) at the lower end of that range. Within 1.5 eV of the Fermi level it is lowest (0.29) at the upper end of that range."]}, "run_times": {"this_property": ["Our DFT code, r²SCAN single point with density of states, 2 runs (18 atoms, 243 k-points, 1,280-point k-mesh for the density of states): 66 to 72 s each on 16 vCPUs (AMD EPYC).", "Of these, the runs added for the analysis of the shells (methods run: r²SCAN) used 18 vCPU-minutes.", "Of these, the runs added for the analysis of the Fermi level (methods run: r²SCAN) used 19 vCPU-minutes.", "A calculation may also rest on runs that weren't added for it."]}}